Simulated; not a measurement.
{"formula": "Ta5NbC6", "space_group": "C2/m", "property": "Bader charges", "method": {"name": "r²SCAN, with Bader's analysis of the density", "program": "our DFT code", "known_error": "In our tests on over 100 crystals, our DFT code's and VASP's mean charges of an element differed by 0.01 e in the median, and by about 0.3 e at most, in perchlorates, where our DFT code's match a calculation with all the electrons."}, "notes": ["A Bader charge is not an oxidation state: in a salt it's usually smaller, and in an alloy it also counts how the atoms share the space.", "Our own script averages the atoms' charges, and gives any maximum of the density on a bond between two like atoms of a non-metal or metalloid to those atoms.", "Electrons between the atoms, as in an electride, count as an atom's unless the density has a maximum there.", "The values leave out spin–orbit coupling."], "structure": {"cell": {"a": 5.469, "b": 9.472, "c": 5.471, "beta": 109.49}, "sites": [["Ta", "2a", 0, 0, 0], ["Ta", "4g", 0, 0.3347, 0], ["Ta", "4h", 0, 0.1659, 0.5], ["Nb", "2d", 0, 0.5, 0.5], ["C", "4i", 0.2479, 0, 0.7518], ["C", "8j", 0.2481, 0.1683, 0.2485]], "relaxed_in": "r²SCAN", "starting_structure": "a calculated one from the Alexandria database"}, "values": {"mean_charges_e": {"Ta": 2.02, "Nb": 1.8, "C": -1.98}, "mean_basin_volumes_Å3": {"Ta": 10.7, "Nb": 10.9, "C": 11.6}}, "ground_state": {"method": "r²SCAN", "program": "our DFT code", "energy_above_hull_meV_per_atom": 5, "magnetic_order": "none"}, "run_times": {"this_property": ["Our DFT code, r²SCAN single point with Bader charges (12 atoms, 9×9×9 k-mesh): 11 s on 16 vCPUs (AMD EPYC)."]}}